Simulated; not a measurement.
{"formula": "Y12Co5Al", "space_group": "Immm", "property": "altermagnetism and spin splitting", "method": {"name": "r²SCAN", "program": "dft", "known_error": "Its classing of a given order agreed with a second analysis for all 137 antiferromagnets in our tests, so it is as sure as the calculated order and structure."}, "notes": ["The remaining notes are on the crystal's structure and ground state.", "r²SCAN can give a metal moments that are too large, or that the real one lacks, and can choose the wrong order."], "values": {"is_altermagnet": false, "largest_spin_moment_within_a_sphere_μB": 1.52}, "structure": {"cell": {"a": 9.521, "b": 9.422, "c": 9.897}, "sites": [["Y", "8l", 0, 0.2994, 0.3172], ["Y", "8m", 0.195, 0, 0.2172], ["Y", "8n", 0.1833, 0.2872, 0], ["Co", "2a", 0, 0, 0], ["Co", "4e", 0.3819, 0, 0], ["Co", "4j", 0.5, 0, 0.3912], ["Al", "2c", 0.5, 0.5, 0]], "relaxed_in": "r²SCAN", "starting_structure": "a calculated one from the Alexandria database"}, "ground_state": {"method": "r²SCAN", "program": "dft", "energy_above_hull_meV_per_atom": 0, "magnetic_order": "antiferromagnetic"}, "notes_on_the_results": {"notes": ["In the calculated order, spins are parallel out to 4.03 Å, and opposed in all of the Co1–Co3 pairs at 4.83 Å and in none of the Co1–Co2 pairs at 5.89 Å. An element's sites are numbered as they come in the structure. The real crystal's pattern can be another.", "It isn't an altermagnet, since a translation takes one spin's atoms to the other's, which makes the two spins' bands the same at every k-point. None of the orders that were searched is one."]}}